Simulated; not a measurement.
{"step": "SiCl2I2* → SiCl2I* + I*", "face": "Ti₅Si₃(0001)", "about": "Part of a network of reactions for the thermal atomic layer deposition of Ti5Si3 on itself. The slab was cut from the crystal at rev-vdW-DF2's lattice (a = 7.444, c = 5.105 Å), and is 7.7 Å thick, with its lowest 53% of atoms held and Si and Ti outermost. In rev-vdW-DF2 it had the lowest surface energy of 13 endings of 3 low-index faces that aren't polar, each in its smallest cell, at chemical potentials midway between those of the film's equilibria with its two neighbouring solids. It's a magnet in rev-vdW-DF2, with up to 0.3 μB on an atom, and the learned potentials that proposed its structures take no spin. In rev-vdW-DF2's tests of this slab with Cl, CO and an adatom, a finer k-mesh than the energies' moved an energy of adsorption by up to 0.005 eV (0.2%), and more held layers by 0.08 eV (3.8%), where the percentages are of those energies' mean size. The moments lie in the slab's held underside, and the calculated crystal has none. They vary by a few μB a cell with the method and the k-mesh, at little cost in energy. r²SCAN+rVV10 would make the clean slab a stronger magnet, and 10 meV an atom lower than without spin, but that state isn't used.", "method": "Plane-wave PAW DFT in our DFT code. rev-vdW-DF2 made the structures and vibrations, from starts that learned potentials proposed, and r²SCAN+rVV10, optB88-vdW and RPBE are single points on those structures. optB88-vdW is close kin to rev-vdW-DF2, so their agreement shows little, and RPBE has no dispersion, so it binds large fragments too weakly. A star marks what is adsorbed. Each fragment is alone in its cell on a clean face, where a film that grows is crowded and rough. Energies are electronic, with no zero-point energy unless they say so. The slab is Ti54Si36, with its lowest 48 atoms held, in a cell of 1.44 nm² by 25 Å, with a dipole correction. Its k-mesh is 2×2 shifted for structures and 3×3 shifted for energies, which are extrapolated from a Gaussian smearing of 0.2 eV. Each energy had a search for lower electronic states. rev-vdW-DF2's also tested for a magnet, and the other methods have spin only where it found one. Wavenumbers are with the slab held still, so by the reduced mass the stretch of a bond to one of its atoms is too low, by up to about half where that atom is much the lighter. Reactants and products are each at their lowest found, and apart, from runs that aren't among those timed here. For a metal complex that any cycle doses, a whole silane, H2, O2, O3 and N2O, that is only among the forms in which it lands from the gas. Free molecules and solids were relaxed in rev-vdW-DF2 too, in cells and meshes of their own, and each method has one cutoff for them and the slab. Atoms count as bonded within 1.22 times the sum of their covalent radii plus 0.1 Å, and hollows of different stacking aren't told apart.", "search": "The learned potential PET-MAD began 18 scans and 40 guesses with the bonds half made, and refined the lowest, which it also tried at 24 other places. Another learned potential climbed from 32 copies of the lowest tops. DFT tried 3 of the lowest paths, and a lower one may exist. Moves between sites and conformers are taken to be faster than the step. One calculator jumped between all these structures, which is the likely cause of any warning on its trajectory's energy.", "known_errors": ["Against 15 barriers of small molecules on Ru, Rh, Ir and NiAl, derived from measurements (three are those of functionals that match molecular beams, one of them RPBE), the mean absolute error was 0.41 eV (46% of the mean size) in rev-vdW-DF2, 0.50 (55%) in r²SCAN+rVV10, 0.35 (39%) in optB88-vdW and 0.16 (18%) in RPBE. On average rev-vdW-DF2 put the 7 from the gas 0.56 eV (77%) too low, the 5 splittings on the surface 0.29 eV (31%) too low and the 3 recombinations 0.28 eV (22%) too high. In rev-vdW-DF2, 29 differences between them of over 0.2 eV (0.87 on average) were 58% off, and 86% had the right sign. So rev-vdW-DF2 missed our pass mark (0.2 eV and 25%, with differences under 50% off and 85% right in sign). RPBE met it. Trends between faces are barely tested. No measured case had a halogen, a precursor or a large ligand, or was on Mo or a silicide.", "A random 162 steps were searched again on PET-MAD alone, about three times as hard and from another seed. In rev-vdW-DF2 its top was over 0.1 eV lower (about 14% of a typical barrier) in 24, and that much higher in 11. Only 10 of the lower ones were converged saddles that lead to the products, and those were at most 0.5 eV lower.", "As a test of the program alone, VASP made r²SCAN+rVV10 single points on the same structures for 1099 steps of smaller fragments without spin. Its barriers differed from our DFT code's by a mean 0.004 eV (0.6% of their mean size), and by at most 0.03."], "outcome": "The top is a saddle that was converged on DFT's forces, with a negative curvature along its mode. DFT relaxations from its two sides gave the structures before and after it. Those could stop at 0.05 eV/Å, so either may be a shelf and no true minimum.", "top_above_the_free_molecule_eV": {"rev-vdW-DF2": -2.91, "r²SCAN+rVV10": -2.86, "optB88-vdW": -2.92, "RPBE": -1.27, "range": "1.65 eV, 66% of their mean size (0.06 eV without RPBE)", "signs": "agree"}, "rates": {"about": "By transition-state theory, at kT/h over the highest in free energy of the top and the two sides, with no tunnelling, diffusion or count of equivalent paths. Where two fragments meet, a constant is per site, and is to be multiplied by both coverages. The adsorbate's atoms vibrate harmonically on a rigid slab, with imaginary modes and those under 50 cm⁻¹ raised to that, which understates the entropy of what is loosely bound.", "°C": [200, 300, 400], "backward": {"rev-vdW-DF2_zero_point_change_to_the_top_eV": -0.02, "rev-vdW-DF2_prefactor_over_the_top_at_300_°C_per_s": "1.4e+13", "log10_rate_constant_per_s": {"rev-vdW-DF2": [-12.7, -8.1, -4.9], "r²SCAN+rVV10": [-15.0, -10.1, -6.6], "optB88-vdW": [-11.8, -7.4, -4.3], "RPBE": [-11.2, -6.9, -3.9], "range": [3.8, 3.2, 2.7], "range_without_RPBE": [3.2, 2.7, 2.3]}}}, "in_rev-vdW-DF2": {"apart": {"SiCl2I*": "Cl to 1 Ti (×2); Si to 3 Ti; I to 1 Ti", "I*": "I to 3 Ti"}, "along_the_path": {"before": {"eV_against_the_top_on_the_structures_mesh": -0.21, "parting_Si2–I4_Å": 2.68, "bonded": "Cl to 1 Ti; Si to 1 Si and 1 Ti; I to 1 Ti; I to 1 Si and 2 Ti"}, "top": {"eV_against_the_top_on_the_structures_mesh": 0.0, "parting_Si2–I4_Å": 3.4, "bonded": "Cl to 1 Ti; Si to 1 Si and 1 Ti; I to 1 Ti; I to 1 Si and 2 Ti"}, "after": {"eV_against_the_top_on_the_structures_mesh": -1.47, "parting_Si2–I4_Å": 5.35, "bonded": "Cl to 1 Ti; Si to 1 Si and 2 Ti; I to 3 Ti; I to 1 Si and 2 Ti"}}, "at_the_top": {"bonds_to_the_slab_Å": {"Cl1–Ti(s)": [2.58], "Si2–Ti(s)": [2.58], "Si2–Si(s)": [2.65], "I4–Ti(s)": [2.66], "I5–Ti(s)": [2.77, 3.03], "I5–Si(s)": [3.14]}, "own_bonds_Å": {"Cl1–Si2": 2.23, "Si2–Cl3": 2.1, "Si2–I5": 2.95}, "bader_charge_e": -1.18, "bader_charges_e": {"Cl1": -0.71, "Si2": 1.14, "Cl3": -0.71, "I4": -0.46, "I5": -0.43}, "work_function_eV": {"clean": 4.54, "with_it": 4.82}, "d_band_centre_of_the_bonded_atoms_when_clean_eV": 0.95, "moment_of_the_cell_μB": {"clean": 2.07, "with_it": 1.75}, "largest_move_of_a_slab_atom_Å": 0.31, "wavenumbers_cm-1": "66i 31 42 45 59 91 96 105 121 123 152 154 185 336 466", "structure_Å": "Cl1 0.00 0.00 2.48; Si2 -2.18 0.34 2.15; Cl3 -2.86 0.55 4.13; I4 -1.51 3.62 2.69; I5 -2.35 -2.60 2.27; Ti(s) 0.21 -0.65 -0.01; Ti(s) -3.12 -0.74 0.00; Si(s) -1.50 1.26 -0.24; Ti(s) -1.48 3.87 0.04; Ti(s) -1.51 -3.52 -0.20; Si(s) -4.14 -3.18 -0.25"}}, "notes": ["SiCl2I2* has no energy, as it relaxed to SiCl2I* + I*."], "doubts": ["Some of these results are doubtful; see the notes after them."], "notes_on_the_results": {"doubts": ["SiCl2I* has no spin in r²SCAN+rVV10, which would make the slab a stronger magnet. Its energy includes rev-vdW-DF2's change with spin less the clean slab's, of -0.01 eV.", "SiCl2I* had the program's warning on its electronic state: unconfirmed state.", "I* has no spin in r²SCAN+rVV10, which would make the slab a stronger magnet. Its energy includes rev-vdW-DF2's change with spin less the clean slab's, of -0.03 eV.", "I* had the program's warning on its electronic state: unconfirmed state.", "The top has no spin in r²SCAN+rVV10, which would make the slab a stronger magnet. Its energy includes rev-vdW-DF2's change with spin less the clean slab's, of -0.01 eV.", "The top had the program's warning on its electronic state: unconfirmed state.", "On PET-MAD the molecule broke as it landed in 98 of 112 tries, so it probably also has a faster way to split than this one."]}, "run_times": ["a search for a fragment's poses with the learned potential PET-MAD (95 atoms): 1,844 s on 16 vCPUs (AMD EPYC).", "a search for a step's saddles with the learned potential PET-MAD (95 atoms): 1,320 s on 16 vCPUs (AMD EPYC).", "rev-vdW-DF2 search for a saddle and its ends in our DFT code, with the learned potential PET-MAD choosing the steps, 6 runs (95 atoms): 732 to 2,657 s each on 16 vCPUs (AMD EPYC).", "rev-vdW-DF2 relaxation of a slab in our DFT code (90 atoms): 360 s on 16 vCPUs (AMD EPYC).", "rev-vdW-DF2 single point on a slab in our DFT code, with a search for lower electronic states, 5 runs (90 to 95 atoms): 38 to 9,352 s each on 16 vCPUs (AMD EPYC, Intel Xeon).", "r²SCAN+rVV10 single point on a slab in our DFT code, with a search for lower electronic states, 2 runs (90 to 95 atoms): 244 to 334 s each on 16 vCPUs (AMD EPYC, Intel Xeon).", "optB88-vdW single point on a slab in our DFT code, with a search for lower electronic states, 2 runs (90 to 95 atoms): 889 to 3,265 s each on 16 vCPUs (AMD EPYC, Intel Xeon).", "RPBE single point on a slab in our DFT code, with a search for lower electronic states, 2 runs (90 to 95 atoms): 920 to 1,175 s each on 16 vCPUs (AMD EPYC).", "searches for saddles and their ends with a learned potential, and not DFT (95 atoms): 29 s on one shared H100.", "rev-vdW-DF2 force constants of an adsorbate by finite differences in our DFT code (95 atoms): 1,262 s on 16 vCPUs (AMD EPYC)."]}